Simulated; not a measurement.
{"material": "P4/mmm TiAl(101) on P6/mmm CoSn(20-21)", "family": "joints between two conductors", "design": {"substrate": "CoSn", "film": "TiAl", "fit": 1}, "method": "One abrupt interface between two stoichiometric slabs in vacuum, at 0 K, with the film strained to the substrate. Indices are on the axes of each space group's standard setting. Each crystal was relaxed beforehand in r²SCAN+rVV10 in VASP. The learned potential PET-MAD ranked its faces and endings, and with D3 chose the arrangement, and but for magnetic metals and some other magnets set the film's thinning and inner displacements and each slab's far face, which DFT holds as they are. r²SCAN+rVV10 in our DFT code (PAW, 480 eV, dipole correction) relaxed up to 6 Å on each side of the interface, and the same atoms of each slab alone, for up to three pairs of endings. The values are those of the pair with the highest work of separation less the cost of its two cuts, which is the potential's less what the bare slabs gain in DFT.", "check_against_measurements": {"summary": "The works were compared with published values for 30 pairs. The 6 pairs of solid elements, whose values rest on estimated surface energies, were 0.27 J/m² off (root mean square), but the 24 of a metal on a carbide, nitride or boride, mostly measured as liquid drops and then raised by 28% (the median by which the solid metals' calculated surface energies exceed their liquids' measured surface tensions), were 1.3 J/m² too high on average, and their differences hardly beat predicting none (1.15 against 1.26 J/m²). The work functions of 41 faces, nearly all of elements, were 0.31 eV off, and 0.11 eV too low on average. Works between other compounds, and the distance, are unchecked. About a fifth of the library was added after this comparison: most of its magnets, ordered alloys and semimetals, every crystal of over 24 atoms, and those with Pr, Nd or a noble gas.", "properties": {"work of separation": {"bar": "missed, with an error in a change of 1.18 J/m², against a bar of 0.45 and 1.44 for predicting no change", "least_change_taken_as_resolved": "1.45 J/m²"}, "contact potential": {"bar": "missed, with an error in a change of 0.41 eV, against a bar of 0.30 and 0.82 for predicting no change", "least_change_taken_as_resolved": "0.45 eV"}}}, "warnings": ["CoSn is taken to have no magnetic order, and so has no spin here, whether or not r²SCAN would give it a moment.", "Nothing tests how far the two crystals would react in time, or whether this interface could be grown. Other faces, endings or oxygen contents can give very different values."], "substrate": {"formula": "CoSn", "space_group": "P6/mmm", "lattice_lengths_A": [5.231, 5.231, 4.174], "face": "(20-21)", "cells_in_the_ending": 1, "outer_planes_before_relaxing": "Sn, Co₃Sn at 0.3 Å, Sn at 0.7 Å, Sn at 2.0 Å", "on_the_relaxed_bare_face": "each element's outermost atom lies at a depth of 0.0 Å for Sn and 0.5 Å for Co", "bare_work_function_eV": 4.72}, "film": {"formula": "TiAl", "space_group": "P4/mmm", "lattice_lengths_A": [2.806, 2.806, 4.061], "face": "(101)", "cells_in_the_ending": 1, "outer_planes_before_relaxing": "TiAl, TiAl at 2.3 Å", "on_the_relaxed_bare_face": "each element's outermost atom lies at a depth of 0.0 Å for Al and 0.1 Å for Ti", "note": "The lattice lengths are the unstrained crystal's, and the bare levels the strained film's.", "bare_work_function_eV": 4.37}, "fit": "7 cells of TiAl(101) on 2 of CoSn(20-21), with [13-1] along [11-2-6], in 99.4 Å² and 142 atoms; the film is strained by +2.2% and +0.3% in the plane and −0.3% along its normal", "values": {"work_of_separation_J_per_m2": 3.16, "shortest_distance_across_A": 2.35, "contact_potential_eV": -0.36}, "standard_errors": {}, "definitions": {"work_of_separation_J_per_m2": "The energy to part the interface into two relaxed slabs, with the film still strained.", "shortest_distance_across_A": "The shortest distance between an atom of the substrate and one of the film.", "contact_potential_eV": "The film's work function less the substrate's, on the bare faces that join."}, "search": ["the learned potential PET-MAD, with D3's dispersion, relaxed 32 placings, and has a work of separation of 3.31 J/m² for this one", "CoSn ends, before relaxing and in one cell of its face, in Sn, Co₃Sn at 0.3 Å, Sn at 0.7 Å, Sn at 2.0 Å", "TiAl ends, before relaxing and in one cell of its face, in TiAl, TiAl at 2.3 Å", "TiAl's (101) is (111) on the fcc-like axes that are often used for it"], "other_endings": [], "bonding": "shortest distance across 2.35 Å (Ti–Co, the film's atom first); contacts within 1.17 times their covalent radii and 0.7 Å of both atoms' shortest: Ti–Co 9.1 per nm² at 2.35–2.92 Å, Al–Co 8.1 per nm² at 2.40–2.86 Å, Al–Sn 5.0 per nm² at 2.63–2.79 Å, Ti–Sn 10.1 per nm² at 2.75–3.31 Å", "structure": {"cell_A": [[-2.615, 9.498, 0.0], [-10.462, 0.0, 0.0], [0.0, 0.0, 35.84]], "symbols": "Sn Co Co Co Sn Sn Sn Co Co Co Sn Sn Sn Co Co Co Sn Sn Sn Co Co Co Sn Sn Sn Co Co Co Sn Sn Sn Co Co Co Sn Sn Sn Co Co Co Sn Sn Sn Co Co Co Sn Sn Sn Co Co Co Sn Sn Sn Co Co Co Sn Sn Sn Co Co Co Sn Sn Sn Co Co Co Sn Sn Ti Al Ti Al Ti Al Ti Al Ti Al Ti Al Ti Al Ti Al Ti Al Ti Al Ti Al Ti Al Ti Al Ti Al Ti Al Ti Al Ti Al Ti Al Ti Al Ti Al Ti Al Ti Al Ti Al Ti Al Ti Al Ti Al Ti Al Ti Al Ti Al Ti Al Ti Al Ti Al Ti Al Ti Al Ti Al", "substrate_atoms": 72, "positions_from_the_learned_potential_A": [[-10.47, 6.16, 7.02], [-3.83, 4.12, 7.67], [-1.42, 4.12, 7.67], [-10.46, 8.69, 7.49], [-2.62, 8.83, 7.47], [-2.62, 1.81, 7.52], [-10.47, 2.54, 9.03], [-3.89, 0.41, 9.43], [-1.35, 0.41, 9.43], [-10.46, 5.14, 9.46], [-2.62, 5.22, 9.54], [-10.46, 7.67, 9.75], [-2.62, 8.45, 11.09], [-11.76, 6.26, 11.46], [-9.17, 6.26, 11.46], [-10.46, 1.5, 11.41], [-2.62, 1.51, 11.41], [-10.46, 4.04, 11.75], [-2.63, 4.79, 13.1], [-1.32, 2.58, 13.39], [-3.93, 2.59, 13.44], [-2.61, 7.33, 13.43], [-10.47, 7.29, 13.44], [-10.47, 0.39, 13.74], [-2.61, 1.07, 15.02], [-9.18, 8.44, 15.36], [-11.77, 8.41, 15.37], [-2.56, 3.68, 15.38], [-10.43, 3.81, 15.34], [-2.61, 6.19, 15.82], [-10.45, 7.15, 17.17], [-3.8, 4.58, 17.64], [-11.59, 4.82, 17.44], [-7.88, 0.16, 17.56], [-5.23, 0.21, 17.18], [-2.05, 2.47, 17.48], [-5.24, 6.16, 7.02], [-9.06, 4.12, 7.67], [-6.65, 4.12, 7.67], [-5.23, 8.69, 7.49], [-7.85, 8.83, 7.47], [-7.85, 1.81, 7.52], [-5.23, 2.54, 9.03], [-9.12, 0.41, 9.43], [-6.58, 0.41, 9.43], [-5.23, 5.14, 9.46], [-7.85, 5.22, 9.54], [-5.23, 7.67, 9.75], [-7.85, 8.45, 11.09], [-6.53, 6.26, 11.46], [-3.94, 6.26, 11.46], [-5.23, 1.5, 11.41], [-7.85, 1.51, 11.41], [-5.23, 4.04, 11.75], [-7.83, 4.8, 13.08], [-6.54, 2.6, 13.43], [-9.16, 2.59, 13.39], [-7.86, 7.35, 13.43], [-5.25, 7.3, 13.41], [-5.23, 0.4, 13.72], [-7.87, 1.11, 15.03], [-3.97, 8.32, 15.34], [-6.53, 8.4, 15.38], [-7.88, 3.74, 15.32], [-5.22, 3.49, 15.65], [-7.84, 6.24, 15.8], [-5.26, 6.84, 17.08], [-9.08, 5.04, 17.73], [-6.56, 4.67, 17.63], [-5.16, 9.4, 17.43], [-2.64, 9.28, 17.31], [-8.22, 2.68, 17.49], [-5.83, 7.94, 28.71], [-5.25, 0.47, 28.82], [-9.14, 8.85, 26.44], [-3.72, 0.03, 26.47], [-7.59, 8.41, 24.16], [-4.79, 9.09, 24.16], [-6.06, 7.98, 21.84], [-5.49, 0.53, 21.83], [-9.37, 8.82, 19.59], [-3.88, 0.07, 19.58], [-11.43, 6.58, 28.71], [-3.01, 8.61, 28.82], [-4.28, 7.5, 26.44], [-11.94, 8.17, 26.47], [-2.73, 7.06, 24.16], [-10.39, 7.74, 24.16], [-11.68, 6.61, 21.88], [-3.24, 8.69, 21.9], [-4.4, 7.67, 19.62], [-12.09, 8.19, 19.67], [-2.46, 1.16, 28.71], [-4.5, 3.18, 28.82], [-5.78, 2.07, 26.44], [-2.97, 2.74, 26.47], [-4.23, 1.63, 24.16], [-1.43, 2.31, 24.16], [-2.7, 1.2, 21.9], [-4.79, 3.24, 21.88], [-6.04, 2.08, 19.43], [-3.35, 2.91, 19.74], [-10.68, 9.3, 28.71], [-10.11, 1.82, 28.82], [-0.92, 0.71, 26.44], [-8.58, 1.39, 26.47], [-9.83, 0.27, 24.16], [-7.03, 0.95, 24.16], [-10.88, 9.31, 21.93], [-10.35, 1.88, 21.88], [-1.21, 0.81, 19.64], [-8.81, 1.3, 19.71], [-6.57, 5.23, 28.71], [-8.61, 7.25, 28.82], [-9.89, 6.14, 26.44], [-7.08, 6.82, 26.47], [-8.34, 5.7, 24.16], [-5.54, 6.38, 24.16], [-6.8, 5.29, 21.91], [-8.85, 7.28, 21.86], [-10.11, 6.03, 19.66], [-7.35, 6.76, 19.36], [-1.72, 3.87, 28.71], [-3.76, 5.9, 28.82], [-5.03, 4.78, 26.44], [-2.23, 5.46, 26.47], [-3.48, 4.34, 24.16], [-11.14, 5.02, 24.16], [-1.92, 3.91, 21.88], [-3.99, 5.95, 21.85], [-5.25, 4.91, 19.53], [-2.41, 5.5, 19.45], [-7.32, 2.51, 28.71], [-9.36, 4.54, 28.82], [-10.64, 3.42, 26.44], [-7.83, 4.1, 26.47], [-9.09, 2.99, 24.16], [-6.28, 3.67, 24.16], [-7.53, 2.53, 21.87], [-9.59, 4.56, 21.91], [-10.76, 3.51, 19.5], [-7.96, 4.19, 19.72]], "relaxed_positions_A": [[-10.47, 6.16, 7.02], [-3.83, 4.12, 7.67], [-1.42, 4.12, 7.67], [-10.46, 8.69, 7.49], [-2.62, 8.83, 7.47], [-2.62, 1.81, 7.52], [-10.47, 2.54, 9.03], [-3.89, 0.41, 9.43], [-1.35, 0.41, 9.43], [-10.46, 5.14, 9.46], [-2.62, 5.22, 9.54], [-10.46, 7.67, 9.75], [-2.62, 8.45, 11.09], [-11.76, 6.26, 11.46], [-9.17, 6.26, 11.46], [-10.46, 1.5, 11.41], [-2.62, 1.51, 11.41], [-10.46, 4.04, 11.75], [-2.64, 4.79, 13.11], [-1.33, 2.57, 13.39], [-3.93, 2.58, 13.46], [-2.62, 7.33, 13.44], [-10.47, 7.3, 13.42], [-10.48, 0.39, 13.74], [-2.61, 1.05, 15.04], [-9.18, 8.44, 15.37], [-11.75, 8.38, 15.37], [-2.56, 3.66, 15.37], [-10.45, 3.77, 15.34], [-2.61, 6.16, 15.85], [-10.43, 7.16, 17.18], [-3.8, 4.54, 17.65], [-11.56, 4.82, 17.49], [-7.91, 0.19, 17.57], [-5.22, 0.26, 17.17], [-2.07, 2.48, 17.5], [-5.24, 6.16, 7.02], [-9.06, 4.12, 7.67], [-6.65, 4.12, 7.67], [-5.23, 8.69, 7.49], [-7.85, 8.83, 7.47], [-7.85, 1.81, 7.52], [-5.23, 2.54, 9.03], [-9.12, 0.41, 9.43], [-6.58, 0.41, 9.43], [-5.23, 5.14, 9.46], [-7.85, 5.22, 9.54], [-5.23, 7.67, 9.75], [-7.85, 8.45, 11.09], [-6.53, 6.26, 11.46], [-3.94, 6.26, 11.46], [-5.23, 1.5, 11.41], [-7.85, 1.51, 11.41], [-5.23, 4.04, 11.75], [-7.83, 4.8, 13.08], [-6.53, 2.59, 13.44], [-9.15, 2.58, 13.38], [-7.86, 7.35, 13.46], [-5.25, 7.28, 13.41], [-5.23, 0.4, 13.72], [-7.87, 1.11, 15.04], [-3.97, 8.3, 15.35], [-6.52, 8.39, 15.38], [-7.91, 3.73, 15.32], [-5.24, 3.42, 15.71], [-7.85, 6.23, 15.83], [-5.25, 6.83, 17.12], [-9.06, 5.07, 17.8], [-6.58, 4.68, 17.65], [-5.14, 9.38, 17.49], [-2.64, 9.27, 17.31], [-8.26, 2.7, 17.5], [-5.81, 7.96, 28.74], [-5.24, 0.49, 28.86], [-9.13, 8.88, 26.48], [-3.71, 0.05, 26.5], [-7.58, 8.44, 24.2], [-4.77, 9.12, 24.2], [-6.07, 8.0, 21.85], [-5.48, 0.55, 21.83], [-9.35, 8.88, 19.59], [-3.88, 0.07, 19.57], [-11.42, 6.61, 28.74], [-3.0, 8.63, 28.86], [-4.27, 7.52, 26.48], [-11.93, 8.2, 26.5], [-2.72, 7.08, 24.2], [-10.38, 7.76, 24.2], [-11.7, 6.64, 21.89], [-3.24, 8.71, 21.92], [-4.38, 7.69, 19.64], [-12.06, 8.22, 19.68], [-2.45, 1.18, 28.74], [-4.49, 3.2, 28.86], [-5.76, 2.09, 26.48], [-2.96, 2.77, 26.5], [-4.21, 1.65, 24.2], [-1.41, 2.33, 24.2], [-2.69, 1.22, 21.91], [-4.77, 3.27, 21.9], [-6.0, 2.16, 19.36], [-3.3, 2.95, 19.77], [-10.67, 9.32, 28.74], [-10.09, 1.85, 28.86], [-0.91, 0.73, 26.48], [-8.56, 1.41, 26.5], [-9.82, 0.3, 24.2], [-7.02, 0.97, 24.2], [-10.88, 9.33, 21.95], [-10.34, 1.91, 21.89], [-1.22, 0.83, 19.63], [-8.78, 1.32, 19.72], [-6.56, 5.25, 28.74], [-8.6, 7.28, 28.86], [-9.87, 6.16, 26.48], [-7.07, 6.84, 26.5], [-8.32, 5.72, 24.2], [-5.52, 6.4, 24.2], [-6.8, 5.3, 21.95], [-8.85, 7.31, 21.88], [-10.1, 6.07, 19.68], [-7.35, 6.79, 19.42], [-1.7, 3.89, 28.74], [-3.74, 5.92, 28.86], [-5.02, 4.8, 26.48], [-2.21, 5.48, 26.5], [-3.47, 4.37, 24.2], [-11.13, 5.04, 24.2], [-1.91, 3.93, 21.91], [-3.99, 5.98, 21.87], [-5.24, 4.96, 19.56], [-2.41, 5.54, 19.44], [-7.31, 2.54, 28.74], [-9.35, 4.56, 28.86], [-10.62, 3.45, 26.48], [-7.82, 4.12, 26.5], [-9.07, 3.01, 24.2], [-6.27, 3.69, 24.2], [-7.5, 2.55, 21.88], [-9.58, 4.57, 21.93], [-10.77, 3.55, 19.48], [-7.94, 4.21, 19.73]], "largest_force_eV_per_A": 0.04}, "run_times": ["structure search with the learned potential PET-MAD and D3 (142 atoms): 196 s on 16 vCPUs (AMD EPYC).", "r²SCAN+rVV10 relaxation of a slab in our DFT code, 3 runs (70 to 142 atoms): 58 to 433 s each on 16 vCPUs (Intel Xeon).", "r²SCAN+rVV10 single point of a slab in our DFT code, 3 runs (70 to 142 atoms): 71 to 478 s each on 16 vCPUs (Intel Xeon)."]}